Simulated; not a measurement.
{"formula": "NpBr3Cl", "space_group": "Pmma", "property": "Bader charges", "method": {"name": "r²SCAN+rVV10, with Bader's analysis of the density", "program": "our DFT code", "known_error": "In our tests on over 100 crystals, our DFT code's and VASP's mean charges of an element differed by 0.01 e in the median, and by about 0.3 e at most, in perchlorates, where our DFT code's match a calculation with all the electrons."}, "notes": ["Sites are numbered by element in the order of the structure's list, and are given only where an element's atoms differ by 0.05 e or more.", "A Bader charge is not an oxidation state: in a salt it's usually smaller, and in an alloy it also counts how the atoms share the space.", "Our own script averages the atoms' charges, and gives any maximum of the density on a bond between two like atoms of a non-metal or metalloid to those atoms.", "The values leave out spin–orbit coupling.", "The remaining notes are on the crystal's structure and ground state.", "A partly filled 5f shell has several states in r²SCAN, and a calculation can end in one that is up to 0.1 eV per atom above the lowest, with another gap and another ranking of the magnetic orders.", "The ground state's moments on neptunium are the spins alone, without the orbital moments that spin–orbit coupling brings. The real moments on neptunium, and their order, may be quite different, or they may vanish.", "r²SCAN puts the filled 5f levels of neptunium too high and the empty ones too low, so the real gap may be much wider than r²SCAN's, as it was by 1.5 to 2 eV in our tests of three dioxides.", "With spin–orbit coupling a gap in r²SCAN+rVV10 is usually too narrow, so it needn't be nearer the real one than the gap without.", "r²SCAN+rVV10 can choose the wrong magnetic order, or give one to a crystal that really has none."], "caution": "The crystal's structure or ground state is in some doubt; see the notes after the results.", "structure": {"cell": {"a": 8.767, "b": 4.258, "c": 8.879}, "sites": [["Np", "2e", 0.25, 0, 0.2394], ["Br", "2e", 0.25, 0, 0.5388], ["Br", "4j", 0.0347, 0.5, 0.2383], ["Cl", "2e", 0.25, 0, 0.9583]], "relaxed_in": "r²SCAN+rVV10", "starting_structure": "a calculated one from the Alexandria database"}, "values": {"mean_charges_e": {"Np": 2.16, "Br": -0.53, "Cl": -0.56}, "charges_of_unlike_sites_e": {"Br1": -0.5, "Br2": -0.55}, "mean_basin_volumes_Å3": {"Np": 19.6, "Br": 37.5, "Cl": 33.4}}, "ground_state": {"method": "r²SCAN+rVV10", "program": "our DFT code", "energy_above_hull_meV_per_atom": 21, "magnetic_order": "antiferromagnetic", "kind_of_order_is_decided_in_this_method": false}, "notes_on_the_results": {"notes": ["The remaining notes are on the crystal's structure and ground state.", "Its orders lie further apart than couplings of spins could put them, mostly by their fillings of the 5f orbitals, so the order is in doubt."]}, "run_times": {"this_property": ["Our DFT code, r²SCAN+rVV10 single point with Bader charges (20 atoms, 81 k-points, spin-polarised): 1.8 min on 16 vCPUs (AMD EPYC)."]}}